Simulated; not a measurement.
{"formula": "C8H11Cl2N3O4", "space_group": "P-1", "property": "spin–orbit splittings at the band edges", "method": {"name": "r²SCAN with spin–orbit coupling", "program": "dft", "known_error": "In our tests on 11 semiconductors with no atom heavier than tellurium, r²SCAN's split-off energies were typically 5% under the measured ones (in Carrier and Wei, arXiv:cond-mat/0403409), while its gaps are usually too narrow, and its spin splittings have had only one test against measurement (Sakano et al., arXiv:1205.3005)."}, "notes": ["The bands, and so the gap, were made self-consistent with spin–orbit coupling, with no atom moved.", "The crystal has an inversion, which with time reversal keeps every level twofold, so no band's spins are split.", "Coordinates of k are in the reciprocal axes of the conventional cell.", "The remaining notes are on the crystal's structure and ground state.", "In a crystal of molecules, the gap in r²SCAN+rVV10 was typically 35 to 45% narrower than by G₀W₀ in our tests."], "values": {"r²SCAN_gap_without_the_coupling_eV": 3.89, "r²SCAN_gap_with_the_coupling_eV": 3.89, "valence_top_at": "zone-boundary point k = (0.5, 0, 0.5)", "conduction_bottom_at": "zone-boundary point k = (0.5, 0.5, 0.5)", "valence_spin_splitting_meV": 0, "valence_spin_splitting_coefficient_α_eV_Å": 0, "conduction_spin_splitting_meV": 0, "conduction_spin_splitting_coefficient_α_eV_Å": 0}, "structure": {"cell": {"a": 6.636, "b": 8.526, "c": 10.945, "alpha": 67.42, "beta": 87.95, "gamma": 87.43}, "sites": [["C", "2i", 0.0148, -0.0063, 0.1818], ["C", "2i", 0.1229, 0.7444, 0.9636], ["C", "2i", 0.1225, 0.7253, 0.334], ["C", "2i", 0.1931, 0.1738, 0.9954], ["C", "2i", 0.1898, 0.0203, 0.1071], ["C", "2i", 0.2848, 0.1922, 0.4092], ["C", "2i", 0.3657, 0.3576, 0.8056], ["C", "2i", 0.4172, 0.1964, 0.2892], ["H", "2i", 0.0598, 0.6318, 0.424], ["H", "2i", 0.145, 0.6711, 0.2588], ["H", "2i", 0.2691, 0.9075, 0.7906], ["H", "2i", 0.2629, 0.7708, 0.3556], ["H", "2i", 0.2598, 0.3548, 0.7328], ["H", "2i", 0.2679, 0.5229, 0.0732], ["H", "2i", 0.3303, 0.4659, 0.8327], ["H", "2i", 0.3189, 0.9334, 0.1304], ["H", "2i", 0.2938, 0.0698, 0.4915], ["H", "2i", 0.4068, 0.6596, 0.9353], ["H", "2i", 0.5192, 0.3629, 0.7673], ["O", "2i", 0.0272, 0.1386, 0.7091], ["O", "2i", 0.3598, 0.2012, 0.9208], ["O", "2i", 0.3866, 0.3138, 0.1798], ["O", "2i", 0.4505, 0.921, 0.6836], ["N", "2i", 0.0433, 0.2886, 0.9596], ["N", "2i", 0.1405, 0.8901, 0.8543], ["N", "2i", 0.2784, 0.6351, 0.9941], ["Cl", "2i", 0.0272, 0.2447, 0.3671], ["Cl", "2i", 0.3866, 0.341, 0.4691]], "relaxed_in": "r²SCAN+rVV10", "starting_structure": "a measured one from the Crystallography Open Database"}, "ground_state": {"method": "r²SCAN+rVV10", "program": "dft", "energy_above_hull_meV_per_atom": 266, "magnetic_order": "none"}, "notes_on_the_results": {"notes": ["Without the coupling, neither edge is a threefold level that lies clear of the other bands, so no split-off energy is given.", "The remaining notes are on the crystal's structure and ground state.", "Its volume ends 7% smaller than in the measured structure from which it began. The calculation leaves out thermal and zero-point expansion."]}, "run_times": {"this_property": ["r²SCAN single point, 2 runs (56 atoms): 11 s (24 k-points) and 33 s (72 k-points) on 16 vCPUs (Intel Xeon).", "r²SCAN single point with band energies, 2 runs (56 atoms, 24 k-points): 12 s (bands at 53 k-points) and 16 s (bands at 86 k-points) on 16 vCPUs (AMD EPYC).", "r²SCAN+SOC single point with band energies (56 atoms, 24 k-points, with a search for the band edges over many further k-points): 44 s on 16 vCPUs (Intel Xeon).", "Together these used 31 vCPU-minutes."]}}